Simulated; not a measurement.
{"material": "amorphous Si₇₄Mg₂₀P₆ oxide", "family": "silicate glasses and oxynitrides", "design": {"base": "Si", "second": "Mg", "second_percent": 20, "third": "P", "third_percent": 6, "fourth": null, "fourth_percent": 0, "nitrogen": 0}, "nominal_atomic_percent": {"Mg": 7.07, "O": 64.66, "P": 2.12, "Si": 26.15}, "method": "One cell of this glass, which learned potentials quenched from the melt and DFT then relaxed. One cell's values scatter about the glass's. Springs kept the hot anions from pairing. So fast a quench leaves more disorder than a real glass has, and the composition may really crystallise or unmix. VASP then calculated the cells in r²SCAN+rVV10 at one k-point, without spin. A cell counts as relaxed if no force is over 0.15 eV/Å. A learned potential proposes how the ions follow a strain or a field, and directions in which it slides are pinned. That can leave one cell's modulus a fifth too high. The moduli are Voigt's averages, an upper bound. Neighbours are counted within 1.32 times the cation's usual distance to its three nearest anions, and their means are over the cations. The mean bond length averages each kind of bond's median. The formation energy is from the elements' crystals and molecules, whose runs had their own cutoff and k-meshes, with no correction. The electrons' responses are plain r²SCAN's. The spectrum is of independent electrons on a finer mesh, with the empty bands raised by HSE06's shift. Tauc's line is fitted where α is 30,000 to 200,000 per cm, and no gap is given where it ends well below the cells' lowest transitions. The index is at 633 nm, from ε∞ in a finite field, with that spectrum's dispersion.", "check_against_measurements": {"summary": "Against measurements on dense films and bulk glasses of oxides and oxynitrides, this method's mean error, and its root-mean-square error in a change, were: density 1% low and 5% (45 cases); Young's modulus 18% low and 21% (29 cases); index 1% high and 3% (34 cases); dielectric constant κ 3% low and 37% (76 cases); Tauc gap 13% low and 23% (31 cases, and 1 with no value). Over amorphous materials of all sorts, they were 1% high and 2% for 50 bond lengths, and 1% high and 13% for 53 coordination numbers. No formation energy or thermal conductivity was compared.", "properties": {"density": {"bar": "met", "least_change_taken_as_resolved": "12%"}, "Young's modulus": {"bar": "missed, with an error in a change of 21% (23% among films), against a bar of 11% and 64% for predicting no change", "least_change_taken_as_resolved": "26%"}, "refractive index": {"bar": "missed, with an error in a change of 4.1% among films, against a bar of 3.5% and 19% for predicting no change", "least_change_taken_as_resolved": "7%"}, "dielectric constant κ": {"bar": "missed, with an error in a change of 37% (45% among films), against a bar of 15% and 90% for predicting no change", "least_change_taken_as_resolved": "57%"}, "Tauc gap": {"bar": "missed, with an error in a change of 23%, against a bar of 9% and 39% for predicting no change", "least_change_taken_as_resolved": "26%"}, "mean bond length": {"bar": "missed, with an error in a change of 2.7% among films, against a bar of 2% and 22% for predicting no change", "least_change_taken_as_resolved": "4%"}, "mean coordination number": {"bar": "missed, with an error in a change of 13% (15% among films), against a bar of 10% and 69% for predicting no change", "least_change_taken_as_resolved": "17%"}}}, "atoms_in_the_cell": {"Mg": 7, "O": 64, "P": 2, "Si": 26}, "density_g_per_cm3": 2.179, "youngs_modulus_gpa": 60.953, "mean_coordination": 4.114, "mean_bond_length_angstrom": 1.704, "formation_energy_ev_per_atom": -2.935, "static_dielectric_constant": 4.355, "refractive_index": 1.455, "tauc_gap_ev": 7.118, "bulk_modulus_gpa": 33.742, "shear_modulus_gpa": 25.42, "electronic_dielectric_constant": 2.096, "hse06_gap_between_levels_at_gamma_ev": 6.126, "failures": [], "structure_from_the_learned_potential": {"cubic_cell_side_angstrom": 11.481, "positions_angstrom": {"Mg": [[1.29, 9.101, 0.074], [3.293, 9.082, 9.39], [7.333, 10.394, 10.733], [5.813, 8.14, 8.328], [1.824, 7.092, 3.074], [9.09, 7.645, 11.318], [11.053, 4.705, 1.873]], "O": [[9.353, 11.106, 0.605], [9.236, 7.323, 7.142], [6.997, 6.619, 7.978], [6.531, 0.685, 8.169], [2.219, 4.065, 4.053], [4.696, 11.214, 9.826], [2.429, 8.308, 4.259], [4.547, 7.471, 9.622], [11.439, 6.636, 2.81], [9.767, 3.27, 1.35], [0.923, 1.721, 3.748], [4.17, 9.083, 7.603], [4.503, 2.246, 8.83], [8.61, 10.986, 7.081], [11.204, 11.298, 2.428], [11.108, 3.611, 8.194], [8.846, 10.208, 3.103], [3.611, 3.032, 2.037], [0.989, 7.823, 7.216], [10.649, 1.64, 10.949], [3.074, 9.922, 11.183], [3.832, 10.321, 5.14], [10.799, 8.398, 0.959], [7.212, 2.648, 1.572], [6.934, 0.711, 11.161], [9.053, 5.194, 8.445], [10.5, 4.283, 10.571], [9.661, 3.3, 6.017], [5.009, 7.475, 1.156], [9.864, 6.136, 1.0], [9.652, 11.209, 9.47], [8.86, 7.414, 9.526], [10.636, 1.153, 7.372], [9.053, 1.236, 2.815], [2.484, 6.122, 8.65], [8.541, 3.743, 3.634], [0.305, 10.665, 11.01], [0.749, 2.89, 6.017], [4.462, 4.696, 9.408], [10.745, 8.279, 5.349], [1.335, 4.271, 1.579], [4.103, 0.196, 7.323], [9.454, 5.836, 5.024], [3.283, 5.925, 11.27], [9.158, 7.682, 2.715], [2.273, 7.817, 1.315], [1.51, 8.264, 9.748], [4.175, 0.753, 0.778], [5.551, 10.033, 0.585], [6.676, 8.73, 2.73], [11.408, 6.183, 9.011], [5.69, 3.108, 11.05], [8.167, 8.236, 4.899], [3.342, 5.777, 2.413], [6.159, 10.221, 6.419], [11.077, 4.029, 3.93], [7.462, 8.538, 0.249], [8.278, 2.914, 10.692], [3.094, 2.786, 10.957], [10.952, 9.963, 7.506], [1.217, 10.085, 5.665], [7.014, 9.674, 8.861], [1.734, 1.241, 1.346], [2.117, 10.857, 3.274]], "P": [[10.41, 7.267, 1.895], [8.451, 6.648, 8.313]], "Si": [[10.894, 2.674, 6.912], [9.637, 4.258, 4.717], [1.212, 7.128, 8.671], [6.141, 8.627, 1.18], [4.312, 10.883, 11.397], [10.003, 11.209, 7.867], [7.119, 10.738, 7.639], [3.118, 1.973, 0.892], [4.411, 3.242, 10.087], [8.575, 2.706, 2.384], [3.727, 6.096, 9.71], [9.793, 2.969, 11.183], [4.957, 0.753, 8.573], [6.975, 2.24, 11.459], [1.158, 0.525, 2.682], [10.485, 0.006, 10.88], [8.143, 8.793, 3.376], [2.646, 4.267, 2.453], [4.512, 10.28, 6.582], [9.407, 7.392, 5.539], [10.556, 4.841, 9.053], [9.614, 11.314, 2.217], [3.514, 6.831, 1.091], [0.942, 3.156, 4.441], [0.263, 9.037, 6.431], [2.401, 9.843, 4.541]]}}, "structure_relaxed_by_dft": {"cubic_cell_side_angstrom": 11.481, "positions_angstrom": {"Mg": [[1.286, 9.099, 0.072], [3.31, 9.1, 9.405], [7.34, 10.391, 10.744], [5.817, 8.142, 8.327], [1.814, 7.083, 3.073], [9.085, 7.635, 11.315], [11.052, 4.71, 1.854]], "O": [[9.342, 11.103, 0.601], [9.264, 7.306, 7.133], [7.026, 6.651, 8.0], [6.525, 0.684, 8.172], [2.209, 4.063, 4.047], [4.671, 11.193, 9.822], [2.431, 8.306, 4.246], [4.557, 7.478, 9.628], [11.437, 6.625, 2.792], [9.764, 3.272, 1.354], [0.91, 1.716, 3.735], [4.165, 9.081, 7.604], [4.494, 2.233, 8.852], [8.609, 10.981, 7.082], [11.206, 11.28, 2.422], [11.103, 3.618, 8.199], [8.841, 10.206, 3.105], [3.613, 3.029, 2.042], [0.979, 7.82, 7.21], [10.648, 1.634, 10.959], [3.077, 9.913, 11.214], [3.843, 10.312, 5.131], [10.791, 8.381, 0.947], [7.212, 2.631, 1.565], [6.908, 0.708, 11.137], [9.06, 5.221, 8.485], [10.509, 4.282, 10.586], [9.659, 3.311, 6.022], [4.998, 7.48, 1.159], [9.833, 6.131, 1.012], [9.66, 11.206, 9.469], [8.908, 7.471, 9.509], [10.627, 1.159, 7.376], [9.066, 1.236, 2.816], [2.496, 6.138, 8.638], [8.531, 3.74, 3.634], [0.307, 10.663, 11.025], [0.741, 2.884, 6.012], [4.461, 4.7, 9.407], [10.752, 8.285, 5.331], [1.337, 4.264, 1.568], [4.103, 0.191, 7.319], [9.461, 5.841, 5.003], [3.279, 5.93, 11.263], [9.173, 7.69, 2.731], [2.257, 7.813, 1.316], [1.525, 8.276, 9.744], [4.178, 0.762, 0.771], [5.557, 10.04, 0.597], [6.675, 8.72, 2.734], [11.428, 6.185, 9.029], [5.689, 3.122, 11.053], [8.163, 8.235, 4.909], [3.337, 5.775, 2.406], [6.161, 10.215, 6.424], [11.069, 4.022, 3.92], [7.459, 8.531, 0.252], [8.28, 2.903, 10.688], [3.089, 2.799, 10.962], [10.953, 9.966, 7.495], [1.229, 10.085, 5.66], [7.01, 9.679, 8.872], [1.732, 1.236, 1.341], [2.124, 10.86, 3.271]], "P": [[10.4, 7.262, 1.894], [8.481, 6.678, 8.323]], "Si": [[10.889, 2.679, 6.916], [9.63, 4.258, 4.713], [1.218, 7.139, 8.667], [6.137, 8.625, 1.183], [4.313, 10.883, 11.407], [10.004, 11.21, 7.864], [7.119, 10.739, 7.644], [3.113, 1.977, 0.892], [4.408, 3.249, 10.091], [8.573, 2.702, 2.386], [3.731, 6.103, 9.705], [9.795, 2.966, 11.19], [4.951, 0.743, 8.577], [6.971, 2.236, 11.452], [1.154, 0.517, 2.675], [10.485, 0.002, 10.882], [8.142, 8.791, 3.385], [2.643, 4.264, 2.452], [4.514, 10.274, 6.578], [9.415, 7.391, 5.53], [10.568, 4.847, 9.07], [9.613, 11.31, 2.217], [3.503, 6.834, 1.088], [0.931, 3.149, 4.434], [0.265, 9.039, 6.421], [2.409, 9.842, 4.533]]}}, "run_times": ["melt and quench on the learned potential PET-MAD-S 1.6 (with VASP's single points, to correct its pressure), 6 runs (99 atoms): 5,064 to 9,046 s each on 4 vCPUs (AMD EPYC).", "r²SCAN+rVV10 relaxation in VASP, 6 runs (99 atoms): 304 to 437 s each on 16 vCPUs (AMD EPYC).", "r²SCAN response to a field in VASP, 4 runs (99 atoms): 589 to 1,555 s each on 16 vCPUs (AMD EPYC, Intel Xeon).", "r²SCAN response to a field in VASP (again, by damped steps, as the Born charges had missed their sum rule), 2 runs (99 atoms): 1,045 to 2,668 s each on 16 vCPUs (AMD EPYC, Intel Xeon).", "r²SCAN+rVV10 force constants in VASP, 4 runs (99 atoms): 401 to 682 s each on 16 vCPUs (AMD EPYC, Intel Xeon).", "r²SCAN+rVV10 elastic constants in VASP, 4 runs (99 atoms): 583 to 1,285 s each on 16 vCPUs (AMD EPYC, Intel Xeon).", "HSE06 levels in VASP, 4 runs (99 atoms): 117 to 180 s each on 16 vCPUs (AMD EPYC, Intel Xeon).", "r²SCAN optical spectrum in VASP, 4 runs (99 atoms): 363 to 607 s each on 16 vCPUs (AMD EPYC, Intel Xeon).", "r²SCAN+rVV10 elastic constants in VASP, with no result, 2 runs: 787 to 839 s each on 16 vCPUs (AMD EPYC, Intel Xeon)."]}